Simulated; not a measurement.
{"formula": "InAlSe3", "space_group": "C2/m", "property": "one free layer's structure and bands, and the energy to peel it off the crystal", "method": {"name": "r²SCAN+rVV10, with HSE06 for the gap that is marked so", "program": "dft", "known_error": "In our tests its exfoliation energies lay within the wide scatter of measurements for three crystals and 35% under the one measurement for a fourth, the gaps of 11 monolayers were on average a fifth narrower than tunnelling spectra give on a substrate (which itself narrows them), and the ionisation energies of three dichalcogenides were within 0.15 eV of the usual values on a substrate, so that with the narrow gaps their affinities came out 0.4 to 0.6 eV too large, while wide-gap BN's ionisation energy was 1.5 eV too small. Those tests were all without HSE06."}, "notes": ["Here k is in the reciprocal vectors of the layer's cell.", "The layer's values leave out spin–orbit coupling.", "The shortest contact between the crystal's layers is Se–Se.", "The layer was relaxed with about 14 Å of vacuum between its images, keeping its symmetry, and wasn't tested for distortions or unstable vibrations. Its cell is converged to about 0.3% by its stress, with any steps made between relaxations in fixed cells.", "The space group and the ground state are the bulk crystal's, as are the sizes of the errors in the later notes, though their warnings about the method hold for the layer too.", "The remaining notes are on the crystal's structure and ground state.", "The gap in r²SCAN+rVV10 is typically 20 to 30% too narrow, by our tests."], "caution": "Some of these results are doubtful; see the notes after them.", "structure": {"free_layer": {"layer_group_in_its_standard_setting": "c2/m11", "cell": {"a": 3.844, "b": 6.892, "gamma": 106.19}, "columns": ["element", "x", "y", "height_Å"], "atoms": [["In", 0.1622, 0.3245, -1.198], ["In", 0.8378, 0.6755, 1.198], ["Al", 0.438, 0.8761, -3.122], ["Al", 0.562, 0.1239, 3.122], ["Se", 0.8829, 0.7659, -4.226], ["Se", 0.6203, 0.2406, -2.901], ["Se", 0.3626, 0.7251, -0.809], ["Se", 0.6374, 0.2749, 0.809], ["Se", 0.3797, 0.7594, 2.901], ["Se", 0.117, 0.2341, 4.226]], "relaxed_in": "r²SCAN+rVV10"}, "bulk_crystal": {"cell": {"a": 13.246, "b": 3.855, "c": 10.425, "beta": 94.45}, "sites": [["In", "4i", 0.155, 0, 0.3842], ["Al", "4i", 0.4202, 0, 0.2009], ["Se", "4i", 0.1427, 0, 0.9043], ["Se", "4i", 0.3576, 0, 0.4224], ["Se", "4i", 0.3964, 0, 0.7794]], "relaxed_in": "r²SCAN+rVV10", "starting_structure": "a calculated one from the Alexandria database"}}, "values": {"exfoliation_energy_meV_per_Å2": 17.3, "exfoliation_energy_meV_per_atom": 44, "layer_band_gap_eV": 1.66, "layer_gap_is_direct": false, "layer_least_direct_gap_eV": 1.78, "layer_valence_top_at": "a point near k = (0.33, −0.16)", "layer_conduction_bottom_at": "Γ", "layer_band_gap_hse06_eV": 2.14, "layer_ionisation_energy_eV": 6.65, "layer_electron_affinity_eV": 4.99, "layer_magnetic_order": "none", "layer_thickness_between_outermost_nuclei_Å": 8.45, "layer_strain_when_freed_percent": {"least": -0.3, "greatest": -0.1}, "layer_spacing_in_the_crystal_Å": 10.39, "shortest_contact_between_layers_Å": 3.86}, "ground_state": {"method": "r²SCAN+rVV10", "program": "dft", "energy_above_hull_meV_per_atom": 88, "magnetic_order": "none"}, "notes_on_the_results": {"notes": ["Where the edges lie is less sure than the gap, since other valleys may come close.", "In HSE06, by the DFT code, at the same positions and without spin–orbit coupling, the layer's gap is 2.14 eV, indirect by 0.19 eV. The crystal's gap in HSE06 is 1.66 eV.", "The remaining notes are on the crystal's structure and ground state.", "The crystal lies 88 meV per atom above another structure of this formula, one from the Materials Project in space group P6_1."]}, "run_times": {"this_property": ["r²SCAN+rVV10 single point, 5 runs (10 atoms): from 16 s to 21 s (both of those: 108 k-points) on 4 vCPUs, summing to 92 s.", "r²SCAN+rVV10 single point, 5 runs (10 atoms, 108 k-points): 6 to 14 s each on 16 vCPUs, summing to 51 s.", "r²SCAN+rVV10 relaxation in a fixed cell, 4 runs (10 atoms, 36 k-points, cell with vacuum): from 9 s (4 steps) to 12 s (5 steps) on 16 vCPUs, summing to 40 s.", "r²SCAN+rVV10 single point with band energies, 3 runs (10 atoms, 36 k-points, cell with vacuum): from 11 s (bands at 34 k-points) to 20 s (bands at 30 k-points) on 16 vCPUs, summing to 46 s.", "HSE06 single point with band energies (10 atoms, 20 k-points, bands at 4 k-points, cell with vacuum): 24 s on 32 vCPUs (Intel Xeon).", "HSE06 single point with band energies (10 atoms, 60 k-points, bands at 2 k-points): 40 s on 16 vCPUs (Intel Xeon).", "Together these used 66 vCPU-minutes."]}}